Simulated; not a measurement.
{"formula": "Ca3SiO", "space_group": "Pnma", "property": "electric field gradients and quadrupole couplings", "method": {"name": "r²SCAN", "program": "dft", "known_error": "In our tests on 74 crystals, 83 quadrupole couplings of various elements lay typically 10% from the measured ones, and within 25% four times in five, though small ones can be far off."}, "notes": ["The gradients are for atoms at rest. Vzz is the tensor's principal value of largest size. A coupling is the size of eQVzz/h, for the isotope's tabulated quadrupole moment Q (Stone, IAEA, INDC(NDS)-0833, 2021). A site's number counts its element's sites in the structure's order."], "caution": "Some of these results are doubtful; see the notes after them.", "values": {"sites": {"Ca1": {"Vzz_1e21_V_per_m2": -3.6, "asymmetry": 0.06, "isotope": "43Ca", "quadrupole_coupling_size_MHz": 3.56, "highest_NQR_line_MHz": 0.762}, "Ca2": {"Vzz_1e21_V_per_m2": -3.64, "asymmetry": 0.05, "isotope": "43Ca", "quadrupole_coupling_size_MHz": 3.59, "highest_NQR_line_MHz": 0.768}, "Si": {"Vzz_1e21_V_per_m2": -0.62, "asymmetry": 0.82}, "O": {"Vzz_1e21_V_per_m2": -0.048, "asymmetry": 0.96, "Vzz_axis": "at 52° to its shortest bond (to Ca)", "isotope": "17O", "quadrupole_coupling_size_MHz": 0.03, "highest_NQR_line_MHz": 0.008}}}, "structure": {"cell": {"a": 6.638, "b": 9.397, "c": 6.656}, "sites": [["Ca", "4c", -0.0017, 0.25, 0.0343], ["Ca", "8d", 0.2362, 0.5176, 0.2638], ["Si", "4c", 0.0056, 0.25, 0.5007], ["O", "4a", 0, 0, 0]], "relaxed_in": "r²SCAN", "starting_structure": "a measured one from the Crystallography Open Database"}, "ground_state": {"method": "r²SCAN", "program": "dft", "energy_above_hull_meV_per_atom": 0, "magnetic_order": "none"}, "notes_on_the_results": {"notes": ["By Löwdin's projections, O's p orbital along the axis of Vzz holds 1.69 electrons, and the two across it 1.69 each on average. These counts move charge from anions to cations, so they compare only between sites with like neighbours, and to about 0.03 electron. So small an imbalance says little about the gradient.", "Where the asymmetry is near 1, Vzz's sign and axis say little.", "The remaining notes are on the crystal's structure and ground state.", "In r²SCAN, a gap as narrow as this crystal's is often half the real one, or less."]}, "run_times": {"this_property": ["r²SCAN single point with electric field gradients (20 atoms, 96 k-points): 27 s on 4 vCPUs (Intel Xeon).", "r²SCAN single point (20 atoms, 96 k-points): 29 s on 4 vCPUs (AMD EPYC).", "Together these used 3.7 vCPU-minutes."]}}